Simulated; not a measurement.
{"formula": "ZrGeTe", "space_group": "P4/nmm", "property": "orbital make-up of the electronic states", "method": {"name": "r²SCAN, with Löwdin's projections of the states", "program": "our DFT code", "known_error": "In our tests on 61 crystals, our DFT code and VASP agreed within 0.05 eV on a centre and 1 point on a share nine times in ten, but another choice of orbitals often changes a share by 10 to 60% of itself, and typically moves a centre by 0.1 eV, or by 0.3 for an early metal's d and 0.7 for a metal's p."}, "notes": ["Our DFT code projects the states on free atoms' orbitals, made orthogonal by Löwdin's method, and our own script averages over energy, so counts and shares are approximate.", "A shell's centre is the mean energy of the middle 80% of its filled states, over all its element's atoms, and its marks are the means around their 10% and 90% points. Its count includes its share of the bonds, so a formally empty shell has one too.", "Energies are from the Fermi level, and states are counted down to −17 eV. A shell may have gaps between its marks, so its centre is a mean and needn't be a level. Weight in a distant band can pull a mark far out, and the centre too.", "Densities of states are of both spins, and are converged to about 5%, except beside narrow peaks and in dips. Those at the Fermi level are averaged over about 0.1 eV, so beside a steep edge they take in its tail.", "The rest of the states lies in shells that aren't named, such as most elements' outer s, or in no orbital, as between the atoms. Most metals' empty p shells aren't projected on, so their neighbours' counts and shares take in part of that weight.", "These states are calculated without spin–orbit coupling, which would split Te 5p."], "caution": "The crystal's structure or ground state is in some doubt; see the notes after the results.", "values": {"filled_shells": {"Zr 4d": {"electrons_per_atom": 3.0, "centre_eV": -2.62, "lower_mark_eV": null, "upper_mark_eV": -0.9}, "Ge 4s": {"electrons_per_atom": 1.4, "centre_eV": -8.69, "lower_mark_eV": -11.5, "upper_mark_eV": -3.9}, "Ge 4p": {"electrons_per_atom": 2.8, "centre_eV": null, "lower_mark_eV": null, "upper_mark_eV": -1.2}, "Te 5s": {"electrons_per_atom": 1.8, "centre_eV": -11.47, "lower_mark_eV": -12.1, "upper_mark_eV": -9.0}, "Te 5p": {"electrons_per_atom": 4.4, "centre_eV": -3.05, "lower_mark_eV": -4.9, "upper_mark_eV": -1.4}}, "states_at_the_fermi_level_per_eV_per_atom": 0.22, "mean_states_per_eV_per_atom_in_ranges_from_the_fermi_level": {"−1.5 to 0 eV": 0.4, "−0.3 to 0 eV": 0.16, "0 to 0.3 eV": 0.23, "0 to 1.5 eV": 0.42}, "shares_at_the_fermi_level_percent": {"Zr 4d": 60, "Ge 4p": 20, "Te 5p": 14, "Ge 4s": 3, "Te 5s": 1, "the rest": 3}, "states_at_the_fermi_level_per_eV_per_atom_of_its_element": {"Zr 4d": 0.39, "Ge 4s": 0.021, "Ge 4p": 0.13, "Te 5s": 0.006, "Te 5p": 0.088}}, "structure": {"origin_choice": 2, "cell": {"a": 3.764, "c": 10.111}, "sites": [["Zr", "2c", 0.25, 0.25, 0.2137], ["Ge", "2a", 0.75, 0.25, 0], ["Te", "2c", 0.25, 0.25, 0.6562]], "relaxed_in": "r²SCAN", "starting_structure": "a measured one from the Crystallography Open Database"}, "ground_state": {"method": "r²SCAN", "program": "our DFT code", "energy_above_hull_meV_per_atom": 0, "magnetic_order": "none"}, "notes_on_the_results": {"notes": ["Part of Ge 4p lies far down, among the s bands, which pull its lower mark down to −8.7 eV, and can pull its centre too, which comes out at −3.36 eV, so neither is given as a value.", "Part of Zr 4d lies far down, among the s bands, which pull its lower mark down to −7.4 eV, so that isn't given as a value.", "Within 1.5 eV of the Fermi level the density of states, per eV and atom and averaged over about 0.1 eV, is highest (0.94) at −1.30 eV. Within 1.5 eV of the Fermi level it is lowest (0.15) at −0.20 eV.", "The remaining notes are on the crystal's structure and ground state.", "The crystal's relaxation moved far from the starting structure.", "Its volume ends 11% larger and its cell's c ends 18% longer than in the measured structure from which it began, which is beyond the usual error."]}, "run_times": {"this_property": ["Our DFT code, r²SCAN single point with density of states (6 atoms, 400 k-points, 2,268-point k-mesh for the density of states): 26 s on 4 vCPUs (AMD EPYC)."]}}